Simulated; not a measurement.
{"formula": "SrMgRh4", "space_group": "F-43m", "property": "electric field gradients and quadrupole couplings", "method": {"name": "r²SCAN", "program": "dft", "known_error": "In our tests on 74 crystals, 83 quadrupole couplings of various elements lay typically 10% from the measured ones, and within 25% four times in five, though small ones can be far off."}, "notes": ["The gradients are for atoms at rest. Vzz is the tensor's principal value of largest size."], "caution": "Some of these results are doubtful; see the notes after them.", "structure": {"cell": {"a": 7.484}, "sites": [["Sr", "4a", 0, 0, 0], ["Mg", "4c", 0.25, 0.25, 0.25], ["Rh", "16e", 0.6244, 0.6244, 0.6244]], "relaxed_in": "r²SCAN", "starting_structure": "a calculated one from the Alexandria database"}, "values": {"sites": {"Sr": {"Vzz_1e21_V_per_m2": 0.0}, "Mg": {"Vzz_1e21_V_per_m2": 0.0}, "Rh": {"Vzz_1e21_V_per_m2": 0.74, "asymmetry": 0.0, "Vzz_axis": "along ⟨111⟩"}}}, "ground_state": {"method": "r²SCAN", "program": "dft", "energy_above_hull_meV_per_atom": 94, "magnetic_order": "none"}, "notes_on_the_results": {"notes": ["At Rh, a coarser mesh of k-points changes the gradient by 10%.", "Among the atoms of Rh, Vzz lies along 4 different directions.", "By Löwdin's projections, Rh's d orbitals hold 8.36 electrons, and dxy + dx²−y² − (dxz + dyz)/2 − dz² is +0.33, with z along the axis of Vzz. These counts move charge from anions to cations, so they compare only between sites with like neighbours, and to about 0.03 electron. A positive imbalance makes Vzz more positive, but uneven p orbitals, which aren't counted, often outweigh it."]}, "run_times": {"this_property": ["r²SCAN single point with electric field gradients, 2 runs (6 atoms): 13 s (12×12×12 k-mesh) and 21 s (16×16×16 k-mesh) on 4 vCPUs (Intel Xeon).", "r²SCAN single point (6 atoms, 1,024 k-points): 8 s on 4 vCPUs (Intel Xeon).", "Together these used 2.8 vCPU-minutes."]}}